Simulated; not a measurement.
{"formula": "PdAgAu", "space_group": "I4mm", "property": "relaxed structure and formation energy", "method": {"name": "r²SCAN", "program": "dft", "known_error": "On alloys and other crystals with few anions or none in our tests, it missed measured formation enthalpies by 0.05 eV per atom and volumes by 1.5% on average. Its competing phases and elements may have used any of our builds. Put on one zero, their energies agreed within 0.13 meV per atom in nine of ten, but about one magnetic run in fifty ended in another state."}, "notes": ["A learned potential took the relaxation's first steps, and DFT finished it. No distortion of lower symmetry was looked for, except any that an order of spins or orbitals brings, so the crystal may be unstable against one.", "The values with spin–orbit coupling rest on a further run, with no atom moved. All the others leave it out.", "The hull is built from a list of measured and predicted phases of these elements, in the same method. Most of those were relaxed by a learned potential and then loosely by DFT, which in a few left the potential's cell as it was.", "In our tests the cohesive energies of 22 transition metals missed by 0.4 eV per atom on average, and a compound carries its elements' errors in proportion.", "The states at the Fermi level are averaged over about 0.1 eV.", "The formation energy is relative to fcc Pd (ferromagnetic in r²SCAN, unlike the real metal; the moments lower that metal by about 10 meV per Pd atom), fcc Ag and fcc Au."], "values": {"formation_energy_eV_per_atom": -0.096, "energy_above_hull_meV_per_atom": 22, "cohesive_energy_eV_per_atom": 3.56, "band_gap_eV": 0.0, "states_at_fermi_level_per_eV_per_atom": 0.36, "unenhanced_sommerfeld_coefficient_mJ_per_K2_per_mol_of_atoms": 0.86, "density_g_per_cm3": 13.81, "volume_Å3_per_atom": 16.48, "magnetic_order": "none", "formation_energy_with_spin_orbit_eV_per_atom": -0.099, "band_gap_with_spin_orbit_eV": 0.0, "states_at_fermi_level_with_spin_orbit_per_eV_per_atom": 0.37, "dimensions_of_bonding": 3, "is_polar": true, "nearest_neighbours_Å": {"Pd–Ag": 2.82, "Pd–Au": 2.83}, "neighbours": {"Pd": "4 Ag at 2.82 Å, 4 Au at 2.83 Å and 4 Pd at 2.87 Å [cuboctahedron]", "Ag": "4 Pd at 2.82 Å, 4 Ag at 2.87 Å and 4 Au at 2.91 Å [cuboctahedron]", "Au": "4 Pd at 2.83 Å, 4 Au at 2.87 Å and 4 Ag at 2.91 Å [cuboctahedron]"}, "lowest_mixture_of_other_formulas": [{"formula": "Pd3Ag3Au2", "space_group": "Pmmm", "share_of_atoms": 0.444, "formation_energy_eV_per_atom": -0.113, "structure_is_from": "Alexandria"}, {"formula": "Pd2AgAu3", "space_group": "Fddd", "share_of_atoms": 0.333, "formation_energy_eV_per_atom": -0.126, "structure_is_from": "Alexandria"}, {"formula": "PdAg2Au", "space_group": "P4/mmm", "share_of_atoms": 0.222, "formation_energy_eV_per_atom": -0.116, "structure_is_from": "Alexandria"}], "energy_above_that_mixture_meV_per_atom": 22}, "structure": {"cell": {"a": 2.869, "c": 12.008}, "sites": [["Pd", "2a", 0, 0, 0], ["Ag", "2a", 0, 0, 0.3368], ["Au", "2a", 0, 0, 0.6637]], "relaxed_in": "r²SCAN", "before_relaxation": {"source": "a calculated one from the Alexandria database", "space_group": "I4mm", "cell": {"a": 2.897, "c": 12.168}, "sites": [["Pd", "2a", 0, 0, 0], ["Ag", "2a", 0, 0, 0.3363], ["Au", "2a", 0, 0, 0.6633]]}}, "notes_on_the_results": {"notes": ["Another structure of this formula, one built by analogy with a form of LiPdAu, in space group C2, lies 22 meV per atom below the crystal. That structure has a formation energy of −0.118 eV per atom and 16.5 Å³ per atom, and is listed with 6 atoms in its primitive cell. On its own mesh of k-points, that structure's gap is zero in r²SCAN.", "No lower state came from starting with parallel spins."]}, "run_times": {"relaxation_and_ground_state": ["The learned potential PET-MAD, first guess at the structure, which DFT may not use (3 atoms): 10 s on 4 vCPUs (AMD EPYC).", "r²SCAN single point, 4 runs (3 atoms): from 9 s (243 k-points, spin-polarised) to 16 s (576 k-points, spin-polarised, light settings) on 4 vCPUs (Intel Xeon), summing to 49 s.", "r²SCAN relaxation (3 atoms, 800 k-points, 5 steps): 25 s on 4 vCPUs (Intel Xeon).", "r²SCAN relaxation (3 atoms, 4,096 k-points, 6 steps): 11 s on 16 vCPUs (AMD EPYC).", "r²SCAN single point with band energies (3 atoms, 1,125 k-points, bands at 351 k-points): 28 s on 4 vCPUs (Intel Xeon).", "r²SCAN single point with density of states (3 atoms, 3,087 k-points): 28 s on 4 vCPUs (Intel Xeon).", "r²SCAN+SOC single point with density of states (3 atoms, 3,087 k-points): 18 s on 16 vCPUs (AMD EPYC).", "Together these used 17 vCPU-minutes."]}}